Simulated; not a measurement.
{"material": "amorphous Hf₅₉Ge₂₂Ta₁₉ oxide", "family": "optical oxide films and glasses", "design": {"base": "Hf", "second": "Ta", "second_percent": 19, "third": "Ge", "third_percent": 22, "fourth": null, "fourth_percent": 0}, "nominal_atomic_percent": {"Ge": 7.11, "Hf": 19.06, "O": 67.69, "Ta": 6.14}, "method": "One cell of this glass, which learned potentials quenched from the melt and DFT then relaxed. One cell's values scatter about the glass's. Springs kept the hot anions from pairing. So fast a quench leaves more disorder than a real glass has, and the composition may really crystallise or unmix. VASP then calculated the cells in r²SCAN+rVV10 at one k-point, without spin. A cell counts as relaxed if no force is over 0.15 eV/Å. A learned potential proposes how the ions follow a strain or a field, and directions in which it slides are pinned. That can leave one cell's modulus a fifth too high. The moduli are Voigt's averages, an upper bound. Neighbours are counted within 1.32 times the cation's usual distance to its three nearest anions, and their means are over the cations. The mean bond length averages each kind of bond's median. The formation energy is from the elements' crystals and molecules, whose runs had their own cutoff and k-meshes, with no correction. The electrons' responses are plain r²SCAN's. The spectrum is of independent electrons on a finer mesh, with the empty bands raised by HSE06's shift. Tauc's line is fitted where α is 30,000 to 200,000 per cm, and no gap is given where it ends well below the cells' lowest transitions. The index is at 633 nm, from ε∞ in a finite field, with that spectrum's dispersion.", "check_against_measurements": {"summary": "Against measurements on dense films and bulk glasses of oxides and oxynitrides, this method's mean error, and its root-mean-square error in a change, were: density 1% low and 5% (45 cases); Young's modulus 18% low and 21% (29 cases); index 1% high and 3% (34 cases); dielectric constant κ 3% low and 37% (76 cases); Tauc gap 13% low and 23% (31 cases, and 1 with no value). Over amorphous materials of all sorts, they were 1% high and 2% for 50 bond lengths, and 1% high and 13% for 53 coordination numbers. No formation energy or thermal conductivity was compared.", "properties": {"density": {"bar": "met", "least_change_taken_as_resolved": "12%"}, "Young's modulus": {"bar": "missed, with an error in a change of 21% (23% among films), against a bar of 11% and 64% for predicting no change", "least_change_taken_as_resolved": "26%"}, "refractive index": {"bar": "missed, with an error in a change of 4.1% among films, against a bar of 3.5% and 19% for predicting no change", "least_change_taken_as_resolved": "7%"}, "dielectric constant κ": {"bar": "missed, with an error in a change of 37% (45% among films), against a bar of 15% and 90% for predicting no change", "least_change_taken_as_resolved": "57%"}, "Tauc gap": {"bar": "missed, with an error in a change of 23%, against a bar of 9% and 39% for predicting no change", "least_change_taken_as_resolved": "26%"}, "mean bond length": {"bar": "missed, with an error in a change of 2.7% among films, against a bar of 2% and 22% for predicting no change", "least_change_taken_as_resolved": "4%"}, "mean coordination number": {"bar": "missed, with an error in a change of 13% (15% among films), against a bar of 10% and 69% for predicting no change", "least_change_taken_as_resolved": "17%"}}}, "atoms_in_the_cell": {"Ge": 7, "Hf": 19, "O": 67, "Ta": 6}, "density_g_per_cm3": 7.634, "youngs_modulus_gpa": 113.679, "mean_coordination": 5.719, "mean_bond_length_angstrom": 2.032, "formation_energy_ev_per_atom": -3.135, "bulk_modulus_gpa": 105.351, "shear_modulus_gpa": 43.055, "failures": [], "structure_from_the_learned_potential": {"cubic_cell_side_angstrom": 11.005, "positions_angstrom": {"Ge": [[10.459, 8.302, 2.477], [1.163, 7.547, 10.84], [3.261, 4.819, 5.296], [7.742, 2.788, 6.509], [10.139, 6.311, 4.639], [4.794, 7.755, 2.103], [8.516, 10.851, 9.842]], "Hf": [[10.276, 7.131, 8.065], [9.606, 3.149, 8.713], [7.698, 5.974, 2.435], [1.733, 4.113, 10.775], [3.968, 4.504, 2.226], [6.969, 2.78, 2.836], [4.299, 1.648, 0.302], [0.942, 1.828, 5.506], [8.395, 7.744, 10.754], [4.825, 1.874, 5.355], [6.485, 4.062, 10.827], [6.384, 6.811, 8.548], [10.831, 3.834, 2.297], [4.389, 9.033, 9.835], [4.429, 3.567, 8.169], [9.031, 10.614, 6.542], [3.178, 10.028, 4.695], [1.054, 4.678, 7.283], [3.109, 7.825, 7.114]], "O": [[5.73, 4.933, 9.029], [8.417, 6.955, 8.852], [10.185, 0.408, 4.938], [2.306, 1.929, 10.852], [1.945, 6.073, 10.498], [7.86, 9.498, 5.371], [0.773, 0.421, 6.936], [10.651, 5.127, 8.623], [4.824, 2.799, 3.515], [2.024, 3.943, 1.882], [1.25, 7.64, 8.165], [8.283, 1.191, 2.874], [5.259, 2.437, 9.6], [5.122, 10.862, 5.011], [8.678, 9.919, 8.409], [8.454, 6.125, 4.291], [7.031, 0.713, 9.674], [9.175, 7.345, 1.691], [6.167, 4.592, 2.101], [6.395, 8.136, 10.038], [2.555, 4.112, 8.593], [0.944, 8.007, 1.585], [6.207, 2.258, 1.035], [7.452, 5.934, 0.305], [4.533, 3.932, 6.121], [7.014, 2.513, 4.92], [1.959, 9.188, 6.009], [6.562, 7.67, 6.813], [8.114, 3.526, 9.961], [2.635, 5.952, 6.492], [2.907, 9.533, 8.325], [1.76, 10.235, 3.284], [9.646, 1.193, 9.892], [8.641, 3.966, 2.484], [10.942, 4.554, 0.522], [0.043, 5.257, 3.62], [3.638, 8.685, 3.109], [8.536, 9.701, 0.127], [5.399, 9.803, 8.04], [4.359, 7.327, 8.608], [6.373, 7.457, 2.721], [3.726, 0.351, 1.729], [4.118, 3.792, 0.3], [8.487, 4.178, 7.172], [0.407, 2.822, 9.703], [8.906, 1.633, 7.231], [3.735, 5.618, 3.905], [10.617, 1.722, 1.357], [10.006, 9.969, 2.409], [0.583, 10.587, 9.443], [10.72, 6.123, 6.285], [4.472, 0.086, 9.974], [10.512, 7.682, 10.157], [0.14, 2.279, 3.7], [2.481, 8.744, 10.793], [1.195, 10.756, 0.856], [0.101, 3.007, 6.966], [6.887, 0.165, 6.873], [4.1, 6.328, 1.423], [2.848, 1.114, 5.071], [4.622, 9.04, 0.886], [10.611, 7.944, 4.159], [4.407, 8.559, 5.709], [4.072, 1.56, 7.436], [1.898, 3.735, 5.455], [10.407, 9.004, 7.046], [6.195, 2.487, 7.298]], "Ta": [[10.023, 0.715, 3.023], [6.152, 9.435, 6.186], [1.052, 9.822, 7.797], [2.642, 9.844, 1.635], [5.659, 0.738, 8.393], [0.511, 1.089, 10.694]]}}, "structure_relaxed_by_dft": {"cubic_cell_side_angstrom": 10.963, "positions_angstrom": {"Ge": [[10.437, 8.263, 2.477], [1.167, 7.514, 10.784], [3.25, 4.809, 5.265], [7.715, 2.787, 6.482], [10.117, 6.286, 4.629], [4.78, 7.719, 2.1], [8.478, 10.813, 9.829]], "Hf": [[10.226, 7.088, 8.047], [9.569, 3.147, 8.692], [7.67, 5.953, 2.453], [1.74, 4.094, 10.705], [3.95, 4.477, 2.228], [6.951, 2.768, 2.826], [4.293, 1.629, 0.307], [0.911, 1.806, 5.483], [8.357, 7.713, 10.726], [4.786, 1.862, 5.331], [6.443, 4.064, 10.801], [6.361, 6.777, 8.505], [10.812, 3.826, 2.265], [4.384, 8.994, 9.799], [4.416, 3.554, 8.141], [9.022, 10.573, 6.521], [3.161, 9.986, 4.669], [1.056, 4.649, 7.249], [3.101, 7.799, 7.085]], "O": [[5.71, 4.913, 8.996], [8.38, 6.919, 8.828], [10.133, 0.434, 4.909], [2.306, 1.925, 10.816], [1.972, 6.052, 10.436], [7.856, 9.453, 5.341], [0.681, 0.409, 6.916], [10.62, 5.1, 8.603], [4.766, 2.805, 3.493], [2.006, 3.917, 1.866], [1.246, 7.618, 8.153], [8.241, 1.18, 2.844], [5.224, 2.418, 9.562], [5.11, 10.821, 4.971], [8.665, 9.884, 8.393], [8.426, 6.104, 4.306], [6.996, 0.718, 9.654], [9.151, 7.294, 1.694], [6.142, 4.582, 2.121], [6.374, 8.115, 9.996], [2.549, 4.093, 8.569], [0.961, 7.962, 1.579], [6.179, 2.252, 1.033], [7.401, 5.922, 0.32], [4.526, 3.927, 6.098], [6.964, 2.506, 4.897], [1.942, 9.165, 5.993], [6.536, 7.616, 6.764], [8.07, 3.527, 9.926], [2.616, 5.933, 6.468], [2.899, 9.499, 8.296], [1.72, 10.177, 3.281], [9.6, 1.209, 9.87], [8.61, 3.961, 2.474], [10.901, 4.547, 0.481], [0.07, 5.252, 3.595], [3.607, 8.634, 3.105], [8.493, 9.666, 0.16], [5.393, 9.751, 7.991], [4.348, 7.295, 8.567], [6.358, 7.446, 2.739], [3.712, 0.352, 1.746], [4.119, 3.782, 0.299], [8.45, 4.19, 7.146], [0.43, 2.803, 9.627], [8.873, 1.631, 7.216], [3.712, 5.632, 3.878], [10.578, 1.748, 1.342], [9.958, 9.921, 2.396], [0.565, 10.537, 9.419], [10.694, 6.089, 6.274], [4.456, 0.075, 9.933], [10.467, 7.659, 10.12], [0.147, 2.278, 3.672], [2.479, 8.722, 10.75], [1.182, 10.724, 0.867], [0.077, 2.997, 6.919], [6.878, 0.166, 6.838], [4.101, 6.297, 1.394], [2.822, 1.098, 5.053], [4.609, 9.017, 0.891], [10.598, 7.922, 4.164], [4.383, 8.518, 5.673], [4.047, 1.55, 7.392], [1.899, 3.706, 5.44], [10.357, 8.941, 7.011], [6.174, 2.477, 7.282]], "Ta": [[9.991, 0.718, 2.984], [6.137, 9.391, 6.14], [1.039, 9.763, 7.769], [2.629, 9.797, 1.627], [5.643, 0.734, 8.353], [0.512, 1.088, 10.642]]}}, "run_times": ["melt and quench on the learned potential PET-MAD-S 1.6 (with VASP's single points, to correct its pressure), 6 runs (99 atoms): 6,702 to 9,359 s each on 4 vCPUs (AMD EPYC).", "r²SCAN+rVV10 relaxation in VASP, 6 runs (99 atoms): 515 to 2,202 s each on 16 vCPUs (AMD EPYC, Intel Xeon).", "r²SCAN response to a field in VASP, 4 runs (99 atoms): 994 to 2,669 s each on 16 vCPUs (AMD EPYC, Intel Xeon).", "r²SCAN+rVV10 force constants in VASP, 4 runs (99 atoms): 903 to 2,038 s each on 16 vCPUs (AMD EPYC, Intel Xeon).", "r²SCAN+rVV10 elastic constants in VASP, 6 runs (99 atoms): 2,076 to 3,115 s each on 16 vCPUs (AMD EPYC, Intel Xeon).", "HSE06 levels in VASP, 4 runs (99 atoms): 216 to 459 s each on 16 vCPUs (AMD EPYC).", "r²SCAN optical spectrum in VASP, 4 runs (99 atoms): 481 to 1,182 s each on 16 vCPUs (AMD EPYC, Intel Xeon)."]}